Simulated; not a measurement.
{"formula": "CaScO(BO3)", "space_group": "Pnma", "property": "Seebeck coefficient against doping and temperature", "of": {"carriers": "holes"}, "method": {"name": "Boltzmann equation at a constant relaxation time, on HSE06's bands with spin–orbit coupling, as our own script fitted them to its levels and r²SCAN's", "program": "The DFT code and BoltzTraP2 26.3.1"}, "notes": ["BoltzTraP2 interpolated the bands from 86 k-points that symmetry leaves distinct, and misses further points near the edges by about 2 meV.", "Each mass is that of one parabolic band with as many holes and the same conductivity or Seebeck coefficient.", "The values without an axis are for grains of all orientations side by side.", "While one sign of carrier conducts, the coefficient depends on how the relaxation time changes with energy, and not on its length. The second set of values has scattering in proportion to the density of states, which in doped crystals missed measurements by more, nearly always falling short, and sometimes had the wrong sign.", "Doping only moves the Fermi level in the static crystal's bands, which is crude at 10²¹ per cm³. Phonon drag and polarons are left out, and whether the crystal can be so doped or so heated isn't calculated.", "The remaining notes are on the crystal's structure and ground state.", "The gap in r²SCAN is typically 20 to 30% too narrow, by our tests."], "caution": "Some of these results are doubtful; see the notes after them.", "structure": {"cell": {"a": 10.273, "b": 3.349, "c": 9.386}, "sites": [["Ca", "4c", 0.089, 0.25, 0.1563], ["Sc", "4c", 0.1085, 0.25, 0.5733], ["B", "4c", 0.1967, 0.25, 0.8649], ["O", "4c", 0.0028, 0.25, 0.3839], ["O", "4c", 0.0636, 0.25, 0.8751], ["O", "4c", 0.2577, 0.25, 0.7339], ["O", "4c", 0.2682, 0.25, 0.9897]], "relaxed_in": "r²SCAN", "starting_structure": "a measured one from the Crystallography Open Database"}, "values": {"net_doping_per_cm3": [1e+18, 1e+19, 1e+20, 1e+21], "seebeck_coefficient_microvolt_per_K": {"300 K": [630, 432, 243, 87], "600 K": [725, 527, 330, 146], "900 K": [779, 581, 384, 193]}, "seebeck_coefficient_with_scattering_by_density_of_states_microvolt_per_K": {"300 K": [555, 358, 171, 33], "600 K": [656, 458, 262, 84], "900 K": [716, 518, 320, 133]}, "seebeck_coefficient_by_axis_microvolt_per_K": {"a": {"300 K": [630, 433, 242, 79], "600 K": [711, 512, 315, 123], "900 K": [760, 562, 364, 171]}, "b": {"300 K": [644, 447, 258, 114], "600 K": [756, 558, 362, 178], "900 K": [802, 603, 406, 211]}, "c": {"300 K": [621, 423, 233, 79], "600 K": [725, 526, 331, 153], "900 K": [790, 592, 395, 209]}}, "conductivity_over_relaxation_time_1e18_per_ohm_m_s": {"300 K": [0.0092, 0.092, 0.88, 7.0], "600 K": [0.0063, 0.063, 0.62, 5.1], "900 K": [0.0045, 0.045, 0.44, 3.9]}, "conductivity_over_relaxation_time_by_axis_1e18_per_ohm_m_s": {"a": {"300 K": [0.014, 0.14, 1.4, 11], "600 K": [0.0093, 0.093, 0.91, 7.1], "900 K": [0.0061, 0.061, 0.6, 5.0]}, "b": {"300 K": [0.0051, 0.051, 0.5, 4.5], "600 K": [0.0043, 0.043, 0.42, 3.9], "900 K": [0.0035, 0.035, 0.34, 3.2]}, "c": {"300 K": [0.0083, 0.082, 0.78, 5.5], "600 K": [0.0054, 0.054, 0.53, 4.2], "900 K": [0.0039, 0.039, 0.39, 3.4]}}, "fermi_level_below_the_valence_band_top_eV": {"300 K": [-0.12, -0.06, 0.0, 0.1], "600 K": [-0.32, -0.2, -0.08, 0.06], "900 K": [-0.54, -0.36, -0.18, 0.01]}, "conductivity_mass_in_electron_masses": {"300 K": [3.1, 3.1, 3.2, 4.0], "600 K": [4.4, 4.5, 4.6, 5.5], "900 K": [6.3, 6.3, 6.4, 7.3]}, "seebeck_mass_in_electron_masses": {"300 K": [2.9, 2.9, 3.0, 3.0], "600 K": [3.0, 3.0, 3.0, 2.9], "900 K": [3.0, 3.1, 3.0, 3.0]}, "highest_power_factor_over_relaxation_time_1e10_W_per_m_K2_s": {"300 K": 6.7, "600 K": 11, "900 K": 14}, "doping_at_that_power_factor_per_cm3": {"300 K": 4e+20, "600 K": 6e+20, "900 K": 1e+21}, "seebeck_coefficient_at_that_power_factor_microvolt_per_K": {"300 K": 145, "600 K": 180, "900 K": 193}, "gap_of_these_bands_eV": 6.19}, "ground_state": {"method": "r²SCAN", "program": "dft", "energy_above_hull_meV_per_atom": 0, "magnetic_order": "none"}, "notes_on_the_results": {"notes": ["The bands are r²SCAN's, corrected by a fit to HSE06's own levels at 38 k-points. Near the edges the fit misses a point that is left out of it by about 6 meV, on average.", "The bands have a gap of 6.19 eV, against a gap of 4.83 eV in r²SCAN with spin–orbit coupling.", "Within 0.3 eV of their top, the valence bands have maxima at Γ (one valley). Near the conduction band's bottom the fit misses one of HSE06's own levels by 41 meV.", "The highest power factor is sought among the dopings of 10¹⁷ to 10²¹ per cm³ that give the coefficient the carriers' own sign, and leave the Fermi level within 0.5 eV of the gap. At 900 K it is still rising at one of those limits."], "on_the_method": {"known_error": "In our only tests with gaps over 1 eV in r²SCAN, on three oxides and TiCoSb, whose gaps reach 2.2 eV, it fell short of all 14 measured coefficients, typically by a third."}}, "run_times": {"this_property": ["r²SCAN+SOC single point with band energies, 5 runs (28 atoms, 32 k-points): from 19 s (bands at 4 k-points) to 61 s (bands at 32 k-points) on 16 vCPUs (AMD EPYC), summing to 3.5 min.", "Gaussian-process model of a hybrid's correction to the bands, 3 runs: 1 to 4 s each on 4 vCPUs (Intel Xeon), summing to 7 s.", "HSE06+SOC single point with band energies, 3 runs (28 atoms, 12 k-points, light settings): from 1.7 min (bands at 9 k-points) to 3.5 min (bands at 12 k-points) on 32 vCPUs (AMD EPYC), summing to 7.5 min.", "BoltzTraP2, band interpolation and Boltzmann transport (28 atoms, 22 bands, 86 irreducible k-points): 9 s on 4 vCPUs (Intel Xeon).", "BoltzTraP2, band interpolation and search for valleys (28 atoms, 22 bands, 86 irreducible k-points): 4 s on 4 vCPUs (Intel Xeon).", "Together these used 5.0 vCPU-hours."]}}